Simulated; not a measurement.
{"formula": "FeIn2SbO7", "space_group": "Imma", "property": "refractive index and optical absorption", "method": {"name": "r²SCAN+U by independent particles, moved to HSE06's gap, without excitons, local fields, phonons or spin–orbit coupling", "program": "dft", "known_error": "We have no test on magnets, and in our tests on 54 other crystals with direct gaps over 1.2 eV, it missed the refractive index measured below the gap by 3% on average."}, "notes": ["In a magnet one shift for all transitions is crude, and those within an ion's own shell, which colour many such crystals, are missing. If p, d or f levels of Sb form a band edge, spin–orbit coupling mixes them, which can brighten a weak or forbidden transition, though not one that parity forbids, and can shrink the spread between polarisations.", "The onsets share the error of HSE06's gap. In our tests on 44 magnetic insulators of 3d metals, HSE06 missed the measured gap, mostly an edge of absorption, by 0.7 eV on average, and was usually too wide.", "The remaining notes are on the crystal's structure and ground state.", "In our tests on oxides, the gap in r²SCAN with a U missed measured ones by 0.5 eV on average, and was about as often too wide as too narrow.", "r²SCAN+U can choose the wrong magnetic order, or give one to a crystal that really has none."], "structure": {"cell": {"a": 7.099, "b": 7.174, "c": 10.047}, "sites": [["Fe", "4c", 0.25, 0.25, 0.25], ["In", "4a", 0, 0, 0], ["In", "4d", 0.25, 0.25, 0.75], ["Sb", "4b", 0, 0, 0.5], ["O", "4e", 0, 0.25, 0.1502], ["O", "4e", 0, 0.25, 0.576], ["O", "4e", 0, 0.25, 0.8678], ["O", "16j", 0.2051, 0.0322, 0.372]], "relaxed_in": "r²SCAN+U (U = 2.5 eV on Fe)", "starting_structure": "a calculated one from the Alexandria database"}, "values": {"refractive_index_at_long_wavelengths": 2.1, "electronic_permittivity": 4.42, "refractive_index_at_589_nm": 2.18, "refractive_index_at_589_nm_by_polarisation": {"along a": 2.2, "along b": 2.18, "along c": 2.18}, "birefringence_at_long_wavelengths": 0.009, "birefringence_at_589_nm": 0.021, "abbe_number": null, "onset_of_direct_absorption_at_1_per_μm_eV": 3.05, "onset_above_band_gap_eV": 1.1, "onset_of_direct_absorption_at_10_per_μm_eV": 3.66, "direct_absorption_at_589_nm_per_μm": 0, "efficiency_of_an_ideal_solar_cell_0.5_μm_thick_by_direct_absorption_percent": 4.1}, "ground_state": {"method": "r²SCAN+U", "program": "dft", "energy_above_hull_meV_per_atom": 84, "magnetic_order": "antiferromagnetic"}, "notes_on_the_results": {"notes": ["Every transition is moved up by 0.91 eV, which makes the least direct gap 2.10 eV, as in HSE06. The band gap in HSE06 is 1.96 eV, and without phonons nothing is absorbed between the two.", "The transition across r²SCAN+U's least direct gap, at Γ, is forbidden or nearly so: its Kane energy 2|p|²/m is under 0.01 eV. The first transition at that point whose mean Kane energy is 1 eV or more lies 0.90 eV higher.", "Direct absorption that is under 1 per μm, but can still matter in a thick piece, begins at the least direct gap of 2.10 eV.", "Some polarisation reaches 1 per μm at 3.00 eV, and at 3.33 eV all of them do, a spread of 0.32 eV. By axis, it is first reached at 3.00 eV along a, 3.33 eV along b and 3.25 eV along c.", "Up to 9 eV, the mean ε₂, smoothed by 0.1 eV, has peaks of 3.4 at 5.2 eV and 3.8 at 5.9 eV.", "The mean index rises by 0.0697 from 656 to 486 nm, for an Abbe number of 17.0, which doesn't count, since the crystal absorbs at or near those wavelengths.", "Sunlight (AM1.5G) offers 15.5 mA/cm² above the band gap of 1.96 eV, of which a film 500 nm thick on a mirror, with no reflection at its front, absorbs 2.8 by direct transitions. With only the radiative loss of a perfect absorber with that gap, a film's efficiency would be 4.1%."]}, "run_times": {"this_property": ["HSE06 single point with band energies (22 atoms, 3×3×3 k-mesh, bands at 4 k-points, spin-polarised): 39 s on 16 vCPUs (AMD EPYC).", "r²SCAN+U single point with independent-particle optics (22 atoms, 144 k-points, 72-point k-mesh for the optics, 168 bands, k·p interpolation between the k-points, spin-polarised): 68 s on 16 vCPUs (AMD EPYC).", "r²SCAN+U single point with independent-particle optics (22 atoms, 144 k-points, 1 k-point for the optics, 38 empty bands, spin-polarised): 40 s on 16 vCPUs (AMD EPYC).", "Together these used 39 vCPU-minutes."]}}